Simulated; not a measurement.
{"formula": "Ca2Mg12Al7", "space_group": "P-3", "property": "orbital make-up of the electronic states", "method": {"name": "r²SCAN, with Löwdin's projections of the states", "program": "our DFT code", "known_error": "In our tests on 61 crystals, our DFT code and VASP agreed within 0.05 eV on a centre and 1 point on a share nine times in ten, but another choice of orbitals often changes a share by 10 to 60% of itself, and typically moves a centre by 0.1 eV, or by 0.3 for an early metal's d and 0.7 for a metal's p."}, "notes": ["Our DFT code projects the states on free atoms' orbitals, made orthogonal by Löwdin's method, and our own script averages over energy, so counts and shares are approximate.", "A shell's centre is the mean energy of the middle 80% of its filled states, over all its element's atoms, and its marks are the means around their 10% and 90% points. Its count includes its share of the bonds, so a formally empty shell has one too.", "Energies are from the Fermi level, and states are counted down to −17 eV. A shell may have gaps between its marks, so its centre is a mean and needn't be a level. Weight in a distant band can pull a mark far out, and the centre too.", "Densities of states are of both spins, and are converged to about 5%, except beside narrow peaks and in dips. Those at the Fermi level are averaged over about 0.1 eV, so beside a steep edge they take in its tail.", "The empty d shell of Ca is projected on for the shares, and not for the counts.", "The d shell of Ca is wide enough to take in part of the neighbours' states, so its weight at the Fermi level can be too high."], "caution": "Some of these results are doubtful; see the notes after them.", "values": {"filled_shells": {"Al 3p": {"electrons_per_atom": 3.4, "centre_eV": -2.31, "lower_mark_eV": -5.1, "upper_mark_eV": -0.6}}, "states_at_the_fermi_level_per_eV_per_atom": 0.36, "mean_states_per_eV_per_atom_in_ranges_from_the_fermi_level": {"−1.5 to 0 eV": 0.4, "−0.3 to 0 eV": 0.36, "0 to 0.3 eV": 0.34, "0 to 1.5 eV": 0.4}, "shares_at_the_fermi_level_percent": {"Al 3p": 45, "Ca 3d": 11, "the rest": 44}, "states_at_the_fermi_level_per_eV_per_atom_of_its_element": {"Ca 3d": 0.41, "Al 3p": 0.49}}, "structure": {"cell": {"a": 12.568, "c": 3.317}, "sites": [["Ca", "2d", "1/3", "2/3", 0.2453], ["Mg", "6g", 0.0734, 0.4528, 0.7503], ["Mg", "6g", 0.0803, 0.2461, 0.2579], ["Al", "1a", 0, 0, 0], ["Al", "6g", 0.1346, 0.7107, 0.746]], "relaxed_in": "r²SCAN", "starting_structure": "a calculated one from the Alexandria database"}, "ground_state": {"method": "r²SCAN", "program": "our DFT code", "energy_above_hull_meV_per_atom": 66, "magnetic_order": "none"}, "notes_on_the_results": {"notes": ["Within 1.5 eV of the Fermi level the density of states, per eV and atom and averaged over about 0.1 eV, is highest (0.50) at +0.95 eV. Within 1.5 eV of the Fermi level it is lowest (0.30) at +0.30 eV.", "The rest of the states lies in shells that aren't named, such as most elements' outer s, or in no orbital, as between the atoms. At the Fermi level it is so large that the named shells are a poor description. Most metals' empty p shells aren't projected on, so their neighbours' counts and shares take in part of that weight."]}, "run_times": {"this_property": ["Our DFT code, r²SCAN single point with density of states, 2 runs (21 atoms, 176 k-points, 720-point k-mesh for the density of states): 27 to 30 s each on 16 vCPUs (AMD EPYC).", "Of these, the runs added for the analysis of the shells (methods run: r²SCAN) used 7.2 vCPU-minutes.", "Of these, the runs added for the analysis of the Fermi level (methods run: r²SCAN) used 8.0 vCPU-minutes.", "A calculation may also rest on runs that weren't added for it."]}}